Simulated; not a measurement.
{"layers_of": "N", "formula": "N", "series": "Only the coverage changes.", "face": "η₂-CuAl(001)", "about": "Part of a network of reactions for the thermal atomic layer deposition of CuAl on itself. The slab was cut from the crystal at rev-vdW-DF2's lattice (a = 12.064, b = 4.085, c = 6.914 Å), and is 11.3 Å thick, with its lowest 70% of atoms held and Al and Cu outermost. That cell is monoclinic, with β = 124.9°. In rev-vdW-DF2 it had the lowest surface energy of 43 endings of 6 low-index faces that aren't polar, each in its smallest cell, at chemical potentials midway between those of the film's equilibria with its two neighbouring solids. In rev-vdW-DF2's tests of this slab with Cl, CO and an adatom, a finer k-mesh than the energies' moved an energy of adsorption by up to 0.02 eV (1.6%), a wider cell (where the site was the same) by 0.01 eV (1.1%), and more held layers by 0.05 eV (3.6%), where the percentages are of those energies' mean size. The film is taken to be this form of the crystal, though it may grow in another, or be amorphous.", "method": "Plane-wave PAW DFT in our DFT code. rev-vdW-DF2 made the structures and vibrations, from starts that learned potentials proposed, and r²SCAN+rVV10, optB88-vdW and RPBE are single points on those structures. optB88-vdW is close kin to rev-vdW-DF2, so their agreement shows little. RPBE has no dispersion, so it binds large fragments too weakly, to the slab and to each other. A star marks what is adsorbed. Energies are electronic, with no zero-point energy unless they say so. PET-MAD ran with D3 dispersion. The slab is Al60Cu55, with its lowest 80 atoms held, in a cell of 1.23 nm² by 25 Å, with a dipole correction. Its k-mesh is 2×2 shifted for structures and 3×3 shifted for energies, which are extrapolated from a Gaussian smearing of 0.2 eV. Each energy had a search for lower electronic states. rev-vdW-DF2's also tested for a magnet, and the other methods have spin only where it found one. Each layer is the lowest that was found with every copy whole and touching the slab, and with no atom of the slab over about 1.8 Å from its site. It has to repeat with the cell, so an order that doesn't fit is missed. Copies may not come within bonding distance, of about 1.25 single bonds, except by metal, Si or B atoms, or as bare P. Nothing here tests a layer against breaking up, or against a compound of the film.", "known_errors": ["Against 9 binding energies of H, O and small molecules on Ru, Rh and Ir, derived from measurements, the mean absolute error was 0.33 eV (29% of the mean size) in rev-vdW-DF2, 0.49 (43%) in r²SCAN+rVV10, 0.33 (29%) in optB88-vdW and 0.29 (25%) in RPBE. In rev-vdW-DF2, all of them were too strong. RPBE's error is mostly that of NH₃ and two alkanes, which it binds too weakly or not at all. In rev-vdW-DF2, 7 differences between them of over 0.2 eV (0.61 on average) were 25% off, and 100% had the right sign. So rev-vdW-DF2 missed our pass mark (0.2 eV and 25%, with differences under 50% off and 85% right in sign). Trends between faces are barely tested. No measured case had a halogen, a precursor or a large ligand, or was on Mo or a compound.", "Against the 7 densest layers seen in vacuum on Ru and Rh, the mean absolute error was 0.10 of a layer (17% of the mean size) in rev-vdW-DF2, 0.14 (23%) in r²SCAN+rVV10, 0.10 (17%) in optB88-vdW and 0.08 (14%) in RPBE. Ours end where one more molecule binds by under 30 kT, partly at assumed temperatures, and Cl's and Br's were 56% and 31% too dense in rev-vdW-DF2, though slow sticking may limit the measured ones. Against 2 measured falls of binding with coverage on Ru, the mean absolute error was 0.18 eV (41% of the mean size) in rev-vdW-DF2, 0.15 (34%) in r²SCAN+rVV10, 0.18 (40%) in optB88-vdW and 0.07 (16%) in RPBE. So rev-vdW-DF2 met our pass mark (20% in the layers, and 0.2 eV and 50% in the falls). No measured case was of a large ligand, or on Mo or a compound.", "For 42 random fragments and faces, a search twice as long from another seed differed by 0.010 eV a copy on average over 216 counts (4% of their mean change with coverage), and 0.24 at worst, where no atom of the slab had moved by over 0.8 Å. Where one had, it was 0.037 eV a copy on average over 69 counts (11% of their mean change with coverage), and 0.23 at worst.", "In 54 random cases with no spin in the narrower cells, VASP's r²SCAN+rVV10 gave the changes in a copy's mean energy with coverage within 0.011 eV of this program's on average (2.4% of their mean size), and 0.05 eV at worst."], "search": "At each count the learned potential PET-MAD began 64 to 96 relaxations, of ordered and random arrangements and of changes to the lowest. Another learned potential also ranked the lowest, with short anneals. DFT relaxed up to 6 of each count, and a lower one may exist.", "reaction": "½ N2(g) → N*", "how_to_read": "A further copy's energy is the mean for those added since the row before. Structures have z from the clean slab's highest atom. Only the last listed copy vibrates, with everything else still, and it needn't be a typical one.", "clean_face_in_rev-vdW-DF2": {"sides_Å": [[11.86, 0.0], [-5.73, 10.39]], "repeats_of_its_smallest_cell": 5, "work_function_eV": 4.09, "highest_atoms_Å": "Cu -0.30 7.53 -1.24; Cu -3.82 9.61 -1.24; Cu 3.22 5.45 -1.24; Cu 6.74 3.37 -1.24; Cu 10.25 1.30 -1.24; Cu 7.70 0.99 -1.13; Cu 4.18 3.06 -1.13; Cu 5.49 9.30 -1.13; Cu -2.85 7.22 -1.13; Cu 0.66 5.14 -1.13; Al -1.62 9.31 -0.19; Al 0.59 1.00 -0.19; Al 1.90 7.24 -0.19; Al 5.42 5.16 -0.19; Al 8.94 3.08 -0.19; Cu 0.84 9.46 -0.05; Cu 3.05 1.15 -0.05; Cu 4.36 7.38 -0.05; Cu 7.88 5.30 -0.05; Cu -0.47 3.23 -0.05; Al 5.52 1.32 0.00; Al 2.00 3.39 0.00; Al 3.31 9.63 0.00; Al 6.83 7.55 0.00; Al -1.51 5.47 0.00"}, "layers": [{"copies": 1, "per_nm²": 0.8, "each_further_copy_eV": {"rev-vdW-DF2": -0.45, "r²SCAN+rVV10": -0.55, "optB88-vdW": -0.54, "RPBE": -0.03, "range": "0.52 eV, 132% of their mean size (0.10 eV without RPBE)", "signs": "too near zero to tell"}, "in_rev-vdW-DF2": {"copies_by_their_bonds": {"N to 2 Al and 2 Cu": 1}, "bonds_to_the_slab_Å": {"N–Al": "1.81", "N–Cu": "2.15"}, "mean_bader_charge_e": -1.95, "work_function_eV": 4.21, "largest_move_of_a_slab_atom_Å": 0.36, "the_last_copy's_wavenumbers_cm-1": "262 395 725", "structure_Å": "N 1.27 2.15 0.82"}}, {"copies": 3, "per_nm²": 2.4, "mean_of_all_copies_eV": {"rev-vdW-DF2": -0.61, "r²SCAN+rVV10": -0.68, "optB88-vdW": -0.72, "RPBE": -0.17}, "in_rev-vdW-DF2": {"copies_by_their_bonds": {"N to 2 Al and 2 Cu": 2, "N to 3 Al": 1}, "bonds_to_the_slab_Å": {"N–Al": "1.81 to 1.90", "N–Cu": "2.08 to 2.18"}, "to_the_nearest_other_copy_Å": "3.24", "mean_bader_charge_e": -2.0, "work_function_eV": 4.33, "largest_move_of_a_slab_atom_Å": 0.9, "the_last_copy_is_bonded": "N to 2 Al and 2 Cu", "the_last_copy's_wavenumbers_cm-1": "297 318 758", "structure_Å": "N -0.55 7.11 0.81; N 2.47 8.29 0.73; N 4.77 -0.07 0.73"}}, {"copies": 5, "per_nm²": 4.1, "mean_of_all_copies_eV": {"rev-vdW-DF2": -0.69, "r²SCAN+rVV10": -0.73, "optB88-vdW": -0.81, "RPBE": -0.22}, "in_rev-vdW-DF2": {"copies_by_their_bonds": {"N to 2 Al and 2 Cu": 3, "N to 3 Al and 1 Cu": 2}, "bonds_to_the_slab_Å": {"N–Al": "1.81 to 1.92", "N–Cu": "2.02 to 2.29"}, "to_the_nearest_other_copy_Å": "3.19 to 3.24", "mean_bader_charge_e": -2.01, "work_function_eV": 4.31, "largest_move_of_a_slab_atom_Å": 0.95, "the_last_copy_is_bonded": "N to 2 Al and 2 Cu", "the_last_copy's_wavenumbers_cm-1": "308 403 719", "structure_Å": "N -2.13 4.33 0.73; N 0.89 5.44 0.82; N -1.53 7.46 0.40; N -4.09 9.34 0.76; N 1.21 2.17 0.72"}}, {"copies": 8, "per_nm²": 6.5, "mean_of_all_copies_eV": {"rev-vdW-DF2": -0.78, "r²SCAN+rVV10": -0.84, "optB88-vdW": -0.91, "RPBE": -0.31}, "in_rev-vdW-DF2": {"copies_by_their_bonds": {"N to 2 Al and 2 Cu": 5, "N to 3 Al and 1 Cu": 3}, "bonds_to_the_slab_Å": {"N–Al": "1.82 to 1.95", "N–Cu": "2.02 to 2.26"}, "to_the_nearest_other_copy_Å": "3.14 to 3.22", "mean_bader_charge_e": -2.02, "work_function_eV": 4.24, "largest_move_of_a_slab_atom_Å": 1.23, "the_last_copy_is_bonded": "N to 2 Al and 2 Cu", "the_last_copy's_wavenumbers_cm-1": "269 377 766", "structure_Å": "N 10.76 -0.04 0.45; N -0.75 7.35 0.81; N 1.31 2.01 0.74; N 7.88 1.32 0.79; N 2.36 8.48 0.77; N -3.79 9.18 0.81; N 1.68 5.35 0.46; N 4.83 0.10 0.66"}}, {"copies": 10, "per_nm²": 8.1, "mean_of_all_copies_eV": {"rev-vdW-DF2": -0.82, "r²SCAN+rVV10": -0.89, "optB88-vdW": -0.96, "RPBE": -0.34}, "in_rev-vdW-DF2": {"copies_by_their_bonds": {"N to 2 Al and 2 Cu": 5, "N to 3 Al and 1 Cu": 4, "N to 2 Al and 1 Cu": 1}, "bonds_to_the_slab_Å": {"N–Al": "1.80 to 1.96", "N–Cu": "1.92 to 2.33"}, "to_the_nearest_other_copy_Å": "2.75 to 3.23", "mean_bader_charge_e": -2.03, "work_function_eV": 4.29, "largest_move_of_a_slab_atom_Å": 1.33, "the_last_copy_is_bonded": "N to 2 Al and 2 Cu", "the_last_copy's_wavenumbers_cm-1": "301 355 794", "structure_Å": "N 0.68 5.30 0.86; N 7.95 1.22 0.88; N -0.77 7.64 0.76; N 1.36 2.08 0.76; N 5.05 10.33 0.42; N 5.74 6.62 0.72; N -3.81 9.23 0.81; N 4.78 0.32 0.68; N 2.41 8.39 0.79; N 3.64 4.29 0.33"}}, {"copies": 13, "per_nm²": 10.6, "mean_of_all_copies_eV": {"rev-vdW-DF2": -0.77, "r²SCAN+rVV10": -0.85, "optB88-vdW": -0.89, "RPBE": -0.28}, "in_rev-vdW-DF2": {"copies_by_their_bonds": {"N to 2 Al and 2 Cu": 5, "N to 3 Al and 1 Cu": 4, "N to 2 Al and 1 Cu": 2, "N to 3 Al and 2 Cu": 2}, "bonds_to_the_slab_Å": {"N–Al": "1.82 to 2.26", "N–Cu": "1.88 to 2.15"}, "to_the_nearest_other_copy_Å": "2.67 to 3.20", "mean_bader_charge_e": -2.01, "work_function_eV": 4.21, "largest_move_of_a_slab_atom_Å": 1.11, "the_last_copy_is_bonded": "N to 3 Al and 2 Cu", "the_last_copy's_wavenumbers_cm-1": "358 407 832", "structure_Å": "N 5.60 6.55 0.81; N 4.98 10.46 0.42; N -0.50 7.26 0.81; N -1.79 3.92 0.81; N 1.43 2.03 0.67; N 7.77 1.19 0.86; N 2.40 8.46 0.67; N -3.95 9.30 0.81; N 1.93 5.25 0.42; N 4.76 0.03 0.54; N 4.32 3.22 0.86; N 8.75 6.78 0.56; N 6.94 3.72 0.56"}}, {"copies": 14, "per_nm²": 11.4, "mean_of_all_copies_eV": {"rev-vdW-DF2": -0.58, "r²SCAN+rVV10": -0.66, "optB88-vdW": -0.7, "RPBE": -0.09}, "in_rev-vdW-DF2": {"copies_by_their_bonds": {"N to 2 Al and 2 Cu": 8, "N to 3 Al and 1 Cu": 4, "N to 2 Al and 1 Cu": 1, "N to 3 Al and 2 Cu": 1}, "bonds_to_the_slab_Å": {"N–Al": "1.79 to 2.24", "N–Cu": "1.87 to 2.24"}, "to_the_nearest_other_copy_Å": "2.64 to 3.13", "copies_under_a_slab_atom": 1, "mean_bader_charge_e": -1.93, "work_function_eV": 4.27, "largest_move_of_a_slab_atom_Å": 1.41, "the_last_copy_is_bonded": "N to 3 Al and 2 Cu", "the_last_copy's_wavenumbers_cm-1": "360 403 615", "structure_Å": "N 5.87 9.22 0.86; N -0.03 4.75 0.45; N -0.25 7.52 0.71; N 4.47 3.04 0.79; N -3.39 10.15 0.48; N 7.42 2.05 0.24; N 2.69 8.64 0.66; N 1.46 2.23 0.92; N 4.95 0.10 0.84; N 5.82 6.16 0.69; N -3.02 7.41 0.77; N 2.74 5.52 0.92; N -2.76 4.49 0.75; N 10.36 1.29 0.71"}}, {"copies": 15, "per_nm²": 12.2, "mean_of_all_copies_eV": {"rev-vdW-DF2": -0.44, "r²SCAN+rVV10": -0.52, "optB88-vdW": -0.54, "RPBE": 0.02}, "in_rev-vdW-DF2": {"copies_by_their_bonds": {"N to 3 Al and 2 Cu": 10, "N to 2 Al and 2 Cu": 5}, "bonds_to_the_slab_Å": {"N–Al": "1.90 to 2.08", "N–Cu": "2.01 to 2.07"}, "to_the_nearest_other_copy_Å": "2.79 to 2.90", "mean_bader_charge_e": -1.88, "work_function_eV": 4.52, "largest_move_of_a_slab_atom_Å": 1.05, "the_last_copy_is_bonded": "N to 2 Al and 2 Cu", "the_last_copy's_wavenumbers_cm-1": "231 424 653", "structure_Å": "N -0.23 7.64 0.65; N 4.07 2.88 0.71; N -3.75 9.71 0.65; N 7.59 0.80 0.71; N -2.96 7.03 0.71; N 6.80 3.48 0.65; N 2.57 8.37 0.83; N 1.26 2.13 0.83; N 5.38 9.11 0.71; N 10.32 1.40 0.65; N 0.56 4.96 0.71; N 3.28 5.56 0.65; N 6.09 6.29 0.83; N -2.26 4.21 0.82; N 4.78 0.06 0.83"}}], "denser_layers": "With 16 copies PET-MAD's relaxations left no such layer: two copies came within bonding distance (32 starts). DFT didn't try that count. So the last row is where the search ended, and a real layer may saturate before or after it.", "unevenness": "In rev-vdW-DF2 these counts lie above patches of a thinner and a denser layer: 3 (0.64 eV a cell), 5 (0.69 eV a cell), 8 (0.31 eV a cell). Either the copies gather into islands, or the denser layer rebuilds the face, or the cell or the search missed a lower arrangement.", "lower_structures": ["In rev-vdW-DF2, with 13 in the cell, a start in which one of the slab's atoms left its site ended 1.78 eV a cell lower, so that layer is at best metastable.", "In rev-vdW-DF2, with 14 in the cell, a start in which one of the slab's atoms left its site ended 3.69 eV a cell lower, so that layer is at best metastable.", "In rev-vdW-DF2, with 15 in the cell, a start in which one of the slab's atoms left its site ended 1.32 eV a cell lower, so that layer is at best metastable."], "doubts": ["Some of these results are doubtful; see the notes after them."], "notes_on_the_results": {"doubts": ["With 3, 5, 8, 10, 13, 14, 15 in the cell, atoms of the slab move by up to 1.4 Å, which the listed structures don't show. So those energies include a lifting of atoms or a rebuilding of the face, which wasn't searched for itself. They can lie several eV a cell above the lowest, so no further copy's energy is listed between such a row and the next."]}, "run_times": ["a search for a fragment's layers with the learned potential PET-MAD (135 atoms): 3,532 s on 16 vCPUs (Intel Xeon).", "anneals by molecular dynamics, and relaxations with a learned potential, and not DFT, 8 runs (116 to 130 atoms): 90 to 181 s each on one shared H100.", "relaxations with a learned potential, and not DFT, 8 runs (116 to 130 atoms): 1 to 2 s each on one shared H100.", "rev-vdW-DF2 relaxation of a slab in our DFT code, 32 runs (115 to 130 atoms): 53 to 541 s each on 16 vCPUs (AMD EPYC, Intel Xeon).", "rev-vdW-DF2 single point on a slab in our DFT code, with a search for lower electronic states, 10 runs (115 to 130 atoms): 31 to 1,347 s each on 16 vCPUs (AMD EPYC, Intel Xeon).", "r²SCAN+rVV10 single point on a slab in our DFT code, with a search for lower electronic states, 9 runs (115 to 130 atoms): 174 to 708 s each on 16 vCPUs (AMD EPYC, Intel Xeon).", "optB88-vdW single point on a slab in our DFT code, with a search for lower electronic states, 9 runs (115 to 130 atoms): 45 to 293 s each on 16 vCPUs (AMD EPYC, Intel Xeon).", "RPBE single point on a slab in our DFT code, with a search for lower electronic states, 9 runs (115 to 130 atoms): 46 to 241 s each on 16 vCPUs (AMD EPYC, Intel Xeon).", "rev-vdW-DF2 force constants of an adsorbate by finite differences in our DFT code, 8 runs (116 to 130 atoms): 124 to 380 s each on 16 vCPUs (AMD EPYC, Intel Xeon)."]}